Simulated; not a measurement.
{"formula": "SrCu6Sn2", "space_group": "P4/mmm", "property": "relaxed structure and formation energy", "method": {"name": "r²SCAN", "program": "dft", "known_error": "On alloys and other crystals with few anions or none in our tests, it missed measured formation enthalpies by 0.05 eV per atom and volumes by 1.5% on average. Its competing phases and elements may have used any of our builds. Put on one zero, their energies agreed within 0.13 meV per atom in nine of ten, but about one magnetic run in fifty ended in another state."}, "notes": ["A learned potential took the relaxation's first steps, and DFT finished it. No distortion of lower symmetry was looked for, except any that an order of spins or orbitals brings, so the crystal may be unstable against one.", "The values with spin–orbit coupling rest on a further run, with no atom moved. All the others leave it out.", "The hull is built from a list of measured and predicted phases of these elements, in the same method. Most of those were relaxed by a learned potential and then loosely by DFT, which in a few left the potential's cell as it was.", "In our tests the cohesive energies of 22 transition metals missed by 0.4 eV per atom on average, and a compound carries its elements' errors in proportion.", "The states at the Fermi level are averaged over about 0.1 eV.", "A label such as Cu1 counts that element's sites, in the structure's order.", "The formation energy is relative to fcc Sr (ferromagnetic in r²SCAN, unlike the real metal; the moments lower that metal by about 8 meV per Sr atom), fcc Cu and grey Sn.", "Our list of phases has no other structure of this formula, so none was compared.", "r²SCAN puts grey tin, the reference for Sn, about 0.1 eV per atom too far below white tin, the metal (against the real difference in Mehl et al., arXiv:2010.07168). So a metal's formation energy can be about 0.1 eV too high for each Sn atom, as our fit to measured intermetallics also finds, with a wide scatter. That changes its energy above the hull only where elemental Sn is a competing phase."], "structure": {"cell": {"a": 4.344, "c": 8.376}, "sites": [["Sr", "1a", 0, 0, 0], ["Cu", "1b", 0, 0, 0.5], ["Cu", "1d", 0.5, 0.5, 0.5], ["Cu", "4i", 0, 0.5, 0.3484], ["Sn", "2h", 0.5, 0.5, 0.1766]], "relaxed_in": "r²SCAN", "before_relaxation": {"source": "a calculated one from the Alexandria database", "space_group": "P4/mmm", "cell": {"a": 4.406, "c": 8.396}, "sites": [["Sr", "1a", 0, 0, 0], ["Cu", "1b", 0, 0, 0.5], ["Cu", "1d", 0.5, 0.5, 0.5], ["Cu", "4i", 0, 0.5, 0.3461], ["Sn", "2h", 0.5, 0.5, 0.1752]]}}, "values": {"formation_energy_eV_per_atom": -0.11, "energy_above_hull_meV_per_atom": 98, "cohesive_energy_eV_per_atom": 3.63, "band_gap_eV": 0.0, "states_at_fermi_level_per_eV_per_atom": 0.3, "unenhanced_sommerfeld_coefficient_mJ_per_K2_per_mol_of_atoms": 0.71, "density_g_per_cm3": 7.42, "volume_Å3_per_atom": 17.57, "magnetic_order": "none", "formation_energy_with_spin_orbit_eV_per_atom": -0.11, "band_gap_with_spin_orbit_eV": 0.0, "states_at_fermi_level_with_spin_orbit_per_eV_per_atom": 0.3, "dimensions_of_bonding": 3, "is_polar": false, "nearest_neighbours_Å": {"Cu–Cu": 2.52, "Cu–Sn": 2.61, "Sr–Sn": 3.41}, "neighbours": {"Sr": "8 Sn at 3.41 Å and 8 Cu at 3.64 Å", "Cu1": "8 Cu at 2.52 Å [cube]", "Cu2": "8 Cu at 2.52 Å and 2 Sn at 2.71 Å", "Cu3": "9 Cu (4 at 2.52, 1 at 2.54 and 4 at 3.07 Å), 2 Sn at 2.61 Å and 2 Sr at 3.64 Å", "Sn": "5 Cu (4 at 2.61 and 1 at 2.71 Å), 1 Sn at 2.96 Å and 4 Sr at 3.41 Å"}, "lowest_mixture_of_other_formulas": [{"formula": "SrCu2Sn2", "space_group": "C2/m", "share_of_atoms": 0.556, "formation_energy_eV_per_atom": -0.374, "structure_is_from": "the Materials Project"}, {"formula": "Cu", "share_of_atoms": 0.444}], "energy_above_that_mixture_meV_per_atom": 98}, "notes_on_the_results": {"notes": ["No lower state came from starting with parallel spins."]}, "run_times": {"relaxation_and_ground_state": ["The learned potential PET-MAD, first guess at the structure, which DFT may not use (9 atoms): 15 s on 4 vCPUs (AMD EPYC).", "r²SCAN single point, 5 runs (9 atoms): from 11 s (192 k-points, light settings) to 23 s (512 k-points) on 4 vCPUs (Intel Xeon), summing to 83 s.", "r²SCAN relaxation (9 atoms, 216 k-points, 5 steps): 21 s on 4 vCPUs (Intel Xeon).", "r²SCAN relaxation (9 atoms, 512 k-points, 4 steps): 6 s on 16 vCPUs (AMD EPYC).", "r²SCAN single point with band energies (9 atoms, 294 k-points, bands at 148 k-points): 20 s on 16 vCPUs (Intel Xeon).", "r²SCAN single point with density of states (9 atoms, 128 k-points, 1,024-point k-mesh for the density of states): 25 s on 4 vCPUs (Intel Xeon).", "r²SCAN+SOC single point with density of states (9 atoms, 128 k-points, 1,024-point k-mesh for the density of states): 15 s on 16 vCPUs (AMD EPYC).", "Together these used 21 vCPU-minutes."]}}